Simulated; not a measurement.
{"formula": "Lu3Ru2Pd", "space_group": "P4/mmm", "property": "plasma frequency and Fermi velocity", "method": {"name": "r²SCAN", "program": "The DFT code and BoltzTraP2 26.3.1", "known_error": "In our tests on 28 metals, its plasma frequencies missed the measured ones by 13% in the median and were mostly too high, most of all in the magnets Fe and FeSn, at 1.7 and 2.6 times the measured."}, "notes": ["BoltzTraP2 interpolated the bands from 2800 irreducible k-points. The sums over the Fermi surface are at 300 K, without spin–orbit coupling. The plasma frequency is Drude's, unscreened. All electrons are taken to have one mean free path λ, which isn't calculated. Correlations that make electrons heavier are left out."], "structure": {"cell": {"a": 3.357, "c": 9.948}, "sites": [["Lu", "1a", 0, 0, 0], ["Lu", "2g", 0, 0, 0.3246], ["Ru", "2h", 0.5, 0.5, 0.1692], ["Pd", "1d", 0.5, 0.5, 0.5]], "relaxed_in": "r²SCAN", "starting_structure": "a calculated one from the Open Quantum Materials Database"}, "values": {"plasma_frequency_eV": 4.64, "rms_fermi_velocity_1e5_m_per_s": 6.66, "resistivity_times_mean_free_path_1e-16_ohm_m2": 16.1, "lowest_plasma_frequency_eV": 4.49, "highest_plasma_frequency_eV": 4.94, "resistivity_times_mean_free_path_along_best_axis_1e-16_ohm_m2": 15.7, "resistivity_times_mean_free_path_along_worst_axis_1e-16_ohm_m2": 16.3}, "ground_state": {"method": "r²SCAN", "program": "dft", "energy_above_hull_meV_per_atom": 0, "magnetic_order": "none"}, "notes_on_the_results": {"notes": ["The plasma frequency is 4.49 eV in the ab plane and 4.94 along c, with a root mean square of 4.64. On their own k-mesh, these sums have 0.35 states per eV and atom at the Fermi level.", "The resistivity times λ is 16.3 × 10⁻¹⁶ Ω m² in the ab plane and 15.7 along c, with a harmonic mean of 16.1."]}, "run_times": {"this_property": ["r²SCAN single point with band energies, 2 runs (6 atoms, 392 k-points): 13 s (bands at 84 k-points) and 17 s (bands at 180 k-points) on 4 vCPUs (Intel Xeon).", "r²SCAN single point with band energies, 10 runs (6 atoms, 392 k-points): from 9 s (bands at 440 k-points) to 22 s (bands at 933 k-points) on 16 vCPUs (Intel Xeon), summing to 2.5 min.", "BoltzTraP2, band interpolation and Boltzmann transport, 5 runs (6 atoms, 6 bands): from 8 s (84 irreducible k-points) to 68 s (2,800 irreducible k-points) on 4 vCPUs (AMD EPYC), summing to 2.0 min.", "Together these used 51 vCPU-minutes."]}}